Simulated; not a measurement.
{"series": "Knocking atoms off bare monoclinic HfO₂(-111), then modified (O replaced by 2 F: 4 in the cell, or 3.1 per nm²), along the normal", "what_changes": "the kicked atoms", "about": "These values are gathered from the members' own records, and the series may have further members that aren't given here. A pair of members is compared in the methods that have both. The methods disagree on it if two put it in opposite orders, each by more than any stated margin, and it's otherwise too close to tell if one is within that margin. Signs are counted likewise. A percentage is null where the mean size is within the margin. Agreement between methods doesn't show that they're right.", "quantities": [{"quantity": "the least kick that takes it off, in eV", "methods_and_checks": ["Molecular dynamics in r²SCAN in VASP, on few k-points, with each threshold found to within 3%. Where surfaces are compared, each has one site, chosen for its few bonds to the host, and beside a foreign atom if any is. It needn't be the easiest site. A group's atoms all get the same velocity, and the threshold for a recoil of just one of them could be quite different. A sample was searched again in other functionals. Three thresholds in r²SCAN were checked against electron-beam damage. A threshold's largest part is the energy to free an atom, which was checked by 24 elements' cohesive energies, without zero-point or spin–orbit terms. In r²SCAN those are a mean of 0.36 eV (6%) off, and the differences between elements 0.51 eV (25%), of which 94% have the right sign. The three thresholds meet the marks that were set beforehand, and those differences miss theirs, of 20%. Neither check has a surface of this sort, so it's unchecked."], "members": [{"member": "Hf from atom 98, with 7 bonds to F and O", "note": "HfF₂O leaves. Its own record lists doubts.", "r²SCAN": 23.1}, {"member": "HfF from atom 98, with 7 bonds to F, Hf and O", "note": "HfF₂O leaves. Its own record lists doubts.", "r²SCAN": 16.1}, {"member": "HfF₃ from atom 98, with 8 bonds to Hf and O", "note": "After a weaker kick it comes back while moving fast sideways, and might then bounce off. Its own record lists doubts.", "r²SCAN": 20.6}]}, {"quantity": "the frozen removal energy, in eV", "methods_and_checks": ["In VASP, on few k-points. The energy to take the kicked atoms far away with every atom frozen, theirs and the slab's, as single points on the r²SCAN structure. The slab and the free atoms are each neutral, and each the lowest that a few starting spins led to. The other methods start from r²SCAN's electronic states, and only rVV10 has long-range dispersion. Nothing relaxes, so it's more than a desorption energy. It can't be measured."], "members": [{"member": "Hf from atom 98, with 7 bonds to F and O", "note": "Its own record lists doubts.", "r²SCAN": 26.1, "r²SCAN+rVV10": 26.44, "PBEsol": 25.84, "RPBE": 23.42, "HSE06": 26.23}, {"member": "HfF from atom 98, with 7 bonds to F, Hf and O", "note": "Its own record lists doubts.", "r²SCAN": 21.93, "r²SCAN+rVV10": 22.34, "PBEsol": 21.47, "RPBE": 19.07, "HSE06": 21.79}, {"member": "HfF₃ from atom 98, with 8 bonds to Hf and O", "note": "Its own record lists doubts.", "r²SCAN": 19.65, "r²SCAN+rVV10": 20.23, "PBEsol": 18.69, "RPBE": 15.91, "HSE06": 19.51}], "agreement": {"margin": 0.1, "all methods": {"on_each_member's_sign": {"agree": 3, "disagree": 0}, "on_each_pair's_order": {"agree": 3, "disagree": 0}}, "r²SCAN+rVV10 against r²SCAN": {"on_each_member's_sign": {"agree": 3, "disagree": 0}, "on_each_pair's_order": {"agree": 3, "disagree": 0}, "mean_difference": 0.443, "mean_absolute_difference_as_percent_of_the_mean_size": 2.0, "mean_absolute_difference_in_changes_between_members_as_percent_of_their_mean_size": 3.7}, "PBEsol against r²SCAN": {"on_each_member's_sign": {"agree": 3, "disagree": 0}, "on_each_pair's_order": {"agree": 3, "disagree": 0}, "mean_difference": -0.56, "mean_absolute_difference_as_percent_of_the_mean_size": 2.5, "mean_absolute_difference_in_changes_between_members_as_percent_of_their_mean_size": 10.9}, "RPBE against r²SCAN": {"on_each_member's_sign": {"agree": 3, "disagree": 0}, "on_each_pair's_order": {"agree": 3, "disagree": 0}, "mean_difference": -3.09, "mean_absolute_difference_as_percent_of_the_mean_size": 13.7, "mean_absolute_difference_in_changes_between_members_as_percent_of_their_mean_size": 16.4}, "HSE06 against r²SCAN": {"on_each_member's_sign": {"agree": 3, "disagree": 0}, "on_each_pair's_order": {"agree": 3, "disagree": 0}, "mean_difference": -0.05, "mean_absolute_difference_as_percent_of_the_mean_size": 0.6, "mean_absolute_difference_in_changes_between_members_as_percent_of_their_mean_size": 4.2}}}]}